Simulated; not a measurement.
{"formula": "NaAgCuBr5", "space_group": "C2/c", "property": "relaxed structure and formation energy", "method": {"name": "r²SCAN+U+rVV10 (U = 3 eV on Cu)", "program": "dft", "known_error": "On oxides, oxysalts and halides of mono- and divalent Cu in our tests, each left out of the fit of its elements' energies, it missed measured formation enthalpies by 0.02 eV per atom on average. Its competing phases and elements may have used any of our builds. Put on one zero, their energies agreed within 0.13 meV per atom in nine of ten, but about one magnetic run in fifty ended in another state."}, "notes": ["A learned potential took the relaxation's first steps, and DFT finished it. No distortion of lower symmetry was looked for, except any that an order of spins or orbitals brings, so the crystal may be unstable against one.", "The hull is built from a list of measured and predicted phases of these elements, in the same method. Most of those were relaxed by a learned potential and then loosely by DFT, which in a few left the potential's cell as it was.", "The energies of the metals with a U, and of O₂, F₂ and Cl₂, each have a shift that is fitted to measured formation enthalpies.", "A label such as Br1 counts that element's sites, in the structure's order.", "The formation energy is relative to bcc Na, fcc Ag, Cu's fitted energy and solid Br₂.", "Our list of phases has no other structure of this formula, so none was compared.", "Its gap is called direct or indirect in the zone of the magnetic cell, which is twice as large as the crystal's primitive cell and folds its bands.", "In our tests on five chlorides and bromides, the gap in r²SCAN with a U was up to 1.5 eV too narrow.", "r²SCAN+U+rVV10 can choose the wrong magnetic order, or give one to a crystal that really has none.", "Where Cu is beyond divalent, the gap and the moments can be false: r²SCAN with a U gave both to LaCuO₃, whose films are paramagnetic metals (Wang et al., arXiv:2504.07369, 2025)."], "caution": "Some of these results are doubtful; see the notes after them.", "structure": {"cell": {"a": 8.092, "b": 12.556, "c": 9.516, "beta": 112.34}, "sites": [["Na", "4e", 0, 0.3168, 0.25], ["Ag", "4a", 0, 0, 0], ["Cu", "4e", 0, 0.653, 0.25], ["Br", "4e", 0, 0.0806, 0.25], ["Br", "8f", 0.0752, 0.2297, 0.5888], ["Br", "8f", 0.161, 0.4771, 0.9351]], "relaxed_in": "r²SCAN+U+rVV10 (U = 3 eV on Cu)", "before_relaxation": {"source": "a calculated one from the Alexandria database", "space_group": "C2/c", "cell": {"a": 8.79, "b": 11.943, "c": 10.032, "beta": 114.72}, "sites": [["Na", "4e", 0, 0.3252, 0.25], ["Ag", "4a", 0, 0, 0], ["Cu", "4e", 0, 0.6753, 0.25], ["Br", "4e", 0, 0.0747, 0.25], ["Br", "8f", 0.1015, 0.2267, 0.5973], ["Br", "8f", 0.1759, 0.4598, 0.9267]]}}, "values": {"formation_energy_eV_per_atom": -0.654, "energy_above_hull_meV_per_atom": 81, "band_gap_eV": 0.1, "gap_is_direct": true, "least_direct_gap_eV": 0.1, "density_g_per_cm3": 4.41, "volume_Å3_per_atom": 27.95, "magnetic_order": "antiferromagnetic", "kind_of_order_is_decided_in_this_method": true, "net_moment_μB_per_formula_unit": 0.0, "dimensions_of_bonding": 3, "is_polar": false, "nearest_neighbours_Å": {"Cu–Br": 2.37, "Ag–Br": 2.59, "Na–Br": 2.97}, "neighbours": {"Na": "7 Br (1 at 2.97, 2 at 3.12 and 4 at 3.24 Å)", "Ag": "6 Br (4 at 2.59 and 2 at 3.00 Å) [AgBr₆ octahedron, uneven bonds, angles 79 to 101°]", "Cu": "4 Br (2 at 2.37 and 2 at 2.39 Å) [CuBr₄, with angles of 94, 99, 103 and 134°]", "Br1": "2 Ag at 2.59 Å (134° apart) and 1 Na at 2.97 Å", "Br2": "1 Cu at 2.37 Å, 1 Ag at 3.00 Å and 2 Na at 3.24 Å", "Br3": "1 Cu at 2.39 Å, 1 Ag at 2.59 Å (Cu–Br–Ag 119°) and 1 Na at 3.12 Å"}, "lowest_mixture_of_other_formulas": [{"formula": "CuBr2", "space_group": "C2/m", "share_of_atoms": 0.375, "formation_energy_eV_per_atom": -0.451, "structure_is_from": "the Materials Project"}, {"formula": "Ag3Br4", "space_group": "C2/m", "share_of_atoms": 0.292, "formation_energy_eV_per_atom": -0.397, "structure_is_by_analogy": true}, {"formula": "NaBr", "space_group": "Fm-3m", "share_of_atoms": 0.25, "formation_energy_eV_per_atom": -1.8, "structure_is_from": "the Materials Project"}, {"formula": "Br2", "share_of_atoms": 0.083}], "energy_above_that_mixture_meV_per_atom": 81}, "notes_on_the_results": {"notes": ["Through its 7 Br, Na shares edges with 2 Na, 4 Ag and 1 Cu, and corners with 4 Cu. Through its 6 Br, Ag shares edges with 4 Na, and corners with 2 Ag (Ag–Br–Ag 134°) and 4 Cu. Through its 4 Br, Cu shares an edge with 1 Na, and corners with 4 Na and 4 Ag.", "Occupations of the d shells' natural orbitals, out of 1 for each spin, with U = 3 eV on Cu: Cu, majority 1.00 × 3, 0.99, 0.98 and minority 1.00 × 2, 0.99 × 2, 0.62.", "The electrons with a U may settle in several states, and this is the lowest that a search found in this cell."]}, "run_times": {"relaxation_and_ground_state": ["The learned potential PET-MAD, first guess at the structure, which DFT may not use (16 atoms): 20 s on 4 vCPUs (AMD EPYC).", "r²SCAN+U+rVV10 single point, 23 runs (spin-polarised): from 8 s (32 atoms, 8 k-points, light settings) to 4.3 min (32 atoms, 120 k-points) on 16 vCPUs, summing to 12 min.", "r²SCAN+U+rVV10 single point (16 atoms, 45 k-points, light settings): 24 s on 4 vCPUs (Intel Xeon).", "r²SCAN+U+rVV10 search for the lowest filling of the orbitals (16 atoms, 9 k-points, spin-polarised, light settings): 3.4 min on 4 vCPUs (Intel Xeon).", "r²SCAN+U+rVV10 search for the lowest filling of the orbitals (32 atoms, 4 k-points, spin-polarised, light settings): 36 s on 16 vCPUs (Intel Xeon).", "r²SCAN+U+rVV10 relaxation, 2 runs (16 atoms, 100 k-points, spin-polarised): 69 s (2 steps) and 93 s (9 steps) on 16 vCPUs (Intel Xeon).", "r²SCAN+U+rVV10 single point with band energies, 3 runs (32 atoms, 120 k-points, spin-polarised): from 2.5 min (bands at 15 k-points) to 5.5 min (bands at 118 k-points) on 16 vCPUs (Intel Xeon), summing to 12 min.", "Together these used 7.5 vCPU-hours."]}}